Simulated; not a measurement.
{"material": "amorphous Al₀.₉La₀.₁O₁.₅ on Ge₇Sn", "family": "amorphous insulators on silicon, germanium and other cubic channels", "design": {"channel": "Ge7Sn", "host": "Al", "guest": "La", "share": 0.1, "nitrogen": 0}, "what": "one cell of amorphous Al₀.₉La₀.₁O₁.₅", "formula": "Al43La5O72", "method": "Quenched from the melt with the learned potential PET-MAD, which also gave the vibrations, and relaxed with its cell in r²SCAN (our DFT code). The gap with vibrations is from one snapshot, so its difference from the gap at rest is noisy. A gap is at Γ. It passes over one filled level for every 20 anions, and up to as many empty ones that are spread over fewer than ten atoms. Our DFT code is version 0.2.0, and VASP is version 6.6.1, in our patched build r10. PET-MAD gives forces in two ways, as the gradient of its energy and by a quicker direct prediction, which needn't agree with it. This cell was quenched with the gradient, and the glasses in the method's own check against measurements with the direct forces. The optical permittivity is from r²SCAN in VASP.", "check_against_measurements": {"summary": "This method failed its check, against internal photoemission from one group on 12 channels and photoemission from seven groups on silicon. Between channels, a change in the insulator's conduction edge over the channel's valence edge was 0.68 eV off (root mean square), where 0.5 was allowed and predicting no change gives 0.70. A change of insulator was 0.69 eV off for electrons, against 0.64, and 0.87 for holes, against 0.92. Without silica, both were about twice as far off as predicting no change. Against internal photoemission, the conduction edges of insulators other than silica lay 0.5 eV too low on silicon, on average, and 0.5 eV too high on germanium. Barriers for holes were 0.7 eV too high on average, and Al₂O₃'s and HfO₂'s on silicon 0.9 to 2.3 eV too high. Nine of the alloy channels weren't compared, SiGe among them. The channel's gap, which the barrier for electrons subtracts, is unchecked, as are the density, the permittivity and the bonds.", "properties": {}}, "caveats": ["By our own rule, a cell is partly crystallised if its cations' strongest Bragg peak is over half a perfect crystal's. Glassy ones have 0.15 to 0.4 of it, and some lie between.", "The hybrid's gaps of these glasses can miss those of real films by about 2 eV either way. Silica's is 9.9 eV against a measured 8.9 (Afanas'ev and Stesmans, 2000)."], "quench_ps": 13.8, "partly_crystallised": false, "density_g_cm3": 3.242, "optical_permittivity_zz": 2.732, "gap_ev": {"r2scan": 4.402, "hse06": 5.487, "dielectric_dependent_pbe0": 7.38, "dielectric_dependent_pbe0_with_vibrations": 7.201}, "cations": {"Al": {"anions_around": 4.163, "median_bond_angstrom": 1.776}, "La": {"anions_around": 7.2, "median_bond_angstrom": 2.553}}, "largest_force_left_ev_angstrom": 0.051, "structure_from_learned_potential": {"lattice_angstrom": [[11.527, 0.0, 0.0], [0.0, 11.527, 0.0], [0.0, 0.0, 11.527]], "sites_fractional": [["Al", 0.0367, 0.4667, 0.5466], ["O", 0.4554, 0.5047, 0.9166], ["Al", 0.6345, 0.6334, 0.1029], ["O", 0.1686, 0.2695, 0.1323], ["O", 0.5401, 0.5551, 0.214], ["O", 0.7114, 0.8735, 0.8288], ["O", 0.1729, 0.0988, 0.9488], ["Al", 0.6983, 0.1169, 0.2737], ["O", 0.3386, 0.3262, 0.689], ["Al", 0.4346, 0.9916, 0.8484], ["O", 0.5203, 0.9678, 0.7161], ["La", 0.1866, 0.1768, 0.6429], ["O", 0.9188, 0.3907, 0.6179], ["O", 0.39, 0.7798, 0.5555], ["Al", 0.1964, 0.862, 0.2318], ["O", 0.8609, 0.6561, 0.8291], ["O", 0.76, 0.7058, 0.0309], ["O", 0.6127, 0.3288, 0.2904], ["O", 0.7213, 0.9414, 0.0748], ["O", 0.1769, 0.1267, 0.4244], ["O", 0.7366, 0.1818, 0.4223], ["O", 0.0472, 0.6298, 0.0475], ["O", 0.3225, 0.3067, 0.932], ["O", 0.1021, 0.0105, 0.7311], ["O", 0.3586, 0.2117, 0.3089], ["Al", 0.9903, 0.9521, 0.0516], ["Al", 0.7068, 0.332, 0.4023], ["O", 0.0423, 0.5925, 0.6399], ["Al", 0.9225, 0.5043, 0.2935], ["Al", 0.1636, 0.6031, 0.7404], ["Al", 0.0546, 0.871, 0.763], ["La", 0.8833, 0.5004, 0.9884], ["Al", 0.2544, 0.9896, 0.0411], ["O", 0.9416, 0.0899, 0.0009], ["O", 0.6088, 0.6121, 0.4459], ["O", 0.8167, 0.3091, 0.9429], ["Al", 0.6538, 0.9002, 0.6845], ["Al", 0.5544, 0.6662, 0.3128], ["O", 1.0, 0.2103, 0.3149], ["O", 0.9884, 0.171, 0.5579], ["O", 0.9608, 0.4106, 0.1733], ["Al", 0.8081, 0.9348, 0.4395], ["Al", 0.3282, 0.0956, 0.4049], ["O", 0.2186, 0.8672, 0.3864], ["Al", 0.3758, 0.4222, 0.0202], ["O", 0.5696, 0.1797, 0.5954], ["O", 0.8333, 0.3892, 0.345], ["O", 0.6896, 0.4857, 0.078], ["Al", 0.4639, 0.0944, 0.6456], ["O", 0.0145, 0.212, 0.7913], ["Al", 0.5786, 0.4879, 0.81], ["O", 0.4424, 0.7604, 0.3195], ["O", 0.0191, 0.5281, 0.4089], ["O", 0.1639, 0.7604, 0.7675], ["Al", 0.4652, 0.6995, 0.6558], ["Al", 0.1824, 0.5788, 0.9962], ["Al", 0.5406, 0.4913, 0.5239], ["Al", 0.7126, 0.6952, 0.5247], ["Al", 0.9936, 0.7088, 0.1606], ["Al", 0.3693, 0.8439, 0.4228], ["O", 0.5244, 0.9752, 0.9628], ["O", 0.7271, 0.434, 0.7755], ["Al", 0.8992, 0.2877, 0.2406], ["Al", 0.4588, 0.6608, 0.9269], ["Al", 0.0245, 0.109, 0.4239], ["O", 0.4263, 0.7484, 0.797], ["O", 0.5219, 0.7221, 0.0478], ["O", 0.9607, 0.8081, 0.6605], ["O", 0.3467, 0.0883, 0.5571], ["O", 0.8055, 0.5999, 0.6024], ["O", 0.0144, 0.9145, 0.9044], ["O", 0.4063, 0.4488, 0.4803], ["O", 0.7969, 0.1943, 0.1714], ["O", 0.7333, 0.986, 0.5766], ["O", 0.7782, 0.2159, 0.6914], ["O", 0.5582, 0.3233, 0.8273], ["O", 0.101, 0.7462, 0.2561], ["O", 0.9594, 0.9682, 0.4261], ["La", 0.5081, 0.9078, 0.175], ["Al", 0.7781, 0.4515, 0.6353], ["O", 0.2627, 0.4899, 0.0883], ["Al", 0.0445, 0.0799, 0.8668], ["Al", 0.4119, 0.2803, 0.8107], ["Al", 0.3062, 0.441, 0.5944], ["O", 0.8838, 0.6332, 0.2309], ["O", 0.4685, 0.3375, 0.1128], ["La", 0.1865, 0.3291, 0.2997], ["Al", 0.4426, 0.1963, 0.1826], ["O", 0.3053, 0.9272, 0.9001], ["O", 0.2946, 0.6799, 0.9559], ["O", 0.2876, 0.5752, 0.6625], ["O", 0.8127, 0.7837, 0.4563], ["O", 0.9217, 0.8438, 0.1349], ["O", 0.416, 0.9793, 0.3651], ["O", 0.6154, 0.632, 0.8601], ["O", 0.1217, 0.9596, 0.1295], ["O", 0.711, 0.1264, 0.9106], ["Al", 0.2412, 0.2122, 0.0194], ["Al", 0.2872, 0.7865, 0.8511], ["O", 0.6628, 0.7425, 0.2264], ["O", 0.5276, 0.5489, 0.6667], ["Al", 0.7103, 0.2749, 0.8295], ["O", 0.1274, 0.5263, 0.8629], ["Al", 0.5874, 0.417, 0.1738], ["O", 0.6211, 0.7645, 0.6264], ["Al", 0.7084, 0.1406, 0.5715], ["Al", 0.7341, 0.7243, 0.8797], ["Al", 0.9154, 0.6672, 0.6912], ["Al", 0.7714, 0.8179, 0.1443], ["O", 0.3995, 0.1288, 0.7863], ["O", 0.7352, 0.9745, 0.3134], ["O", 0.3143, 0.8814, 0.1379], ["O", 0.3478, 0.1143, 0.0832], ["O", 0.672, 0.4055, 0.5316], ["Al", 0.8174, 0.1753, 0.0156], ["La", 0.0438, 0.7734, 0.4519], ["O", 0.1651, 0.3866, 0.5476], ["Al", 0.6714, 0.9814, 0.9401], ["Al", 0.928, 0.2431, 0.6733], ["O", 0.5655, 0.1111, 0.2025]]}, "structure_after_r2scan": {"lattice_angstrom": [[11.606, 0.04, 0.185], [0.04, 11.532, 0.375], [0.185, 0.375, 11.521]], "sites_fractional": [["Al", 0.0384, 0.4742, 0.5448], ["O", 0.4562, 0.5029, 0.9171], ["Al", 0.6322, 0.614, 0.1125], ["O", 0.1426, 0.2636, 0.1058], ["O", 0.5478, 0.5299, 0.242], ["O", 0.7125, 0.8728, 0.8361], ["O", 0.1763, 0.0927, 0.9351], ["Al", 0.6742, 0.1398, 0.2558], ["O", 0.3428, 0.3282, 0.683], ["Al", 0.4392, 0.9895, 0.8464], ["O", 0.5214, 0.9691, 0.713], ["La", 0.192, 0.1825, 0.6323], ["O", 0.9193, 0.3974, 0.6192], ["O", 0.3985, 0.7851, 0.5584], ["Al", 0.2015, 0.8523, 0.2294], ["O", 0.8607, 0.6551, 0.8286], ["O", 0.7598, 0.6853, 0.0321], ["O", 0.623, 0.2862, 0.2991], ["O", 0.7159, 0.9136, 0.0823], ["O", 0.1726, 0.1184, 0.4273], ["O", 0.7771, 0.197, 0.46], ["O", 0.0516, 0.6258, 0.0548], ["O", 0.3268, 0.3053, 0.9284], ["O", 0.1065, 0.0111, 0.7226], ["O", 0.3454, 0.2088, 0.2912], ["Al", 0.9946, 0.9477, 0.046], ["Al", 0.7074, 0.3237, 0.4179], ["O", 0.0416, 0.594, 0.6406], ["Al", 0.91, 0.5121, 0.2953], ["Al", 0.159, 0.6027, 0.7413], ["Al", 0.0574, 0.8712, 0.7582], ["La", 0.8929, 0.4981, 0.984], ["Al", 0.2565, 0.9829, 0.0331], ["O", 0.9459, 0.0864, 0.9963], ["O", 0.6106, 0.6258, 0.4567], ["O", 0.8235, 0.3119, 0.939], ["Al", 0.6562, 0.9023, 0.6929], ["Al", 0.5472, 0.6529, 0.321], ["O", 0.9986, 0.2277, 0.3161], ["O", 0.9972, 0.1822, 0.5617], ["O", 0.9596, 0.4237, 0.1771], ["Al", 0.797, 0.9632, 0.4427], ["Al", 0.3221, 0.0935, 0.3983], ["O", 0.2149, 0.8564, 0.3848], ["Al", 0.3776, 0.413, 0.0173], ["O", 0.58, 0.189, 0.5999], ["O", 0.8123, 0.3991, 0.3327], ["O", 0.6858, 0.4691, 0.0875], ["Al", 0.4689, 0.1012, 0.6388], ["O", 0.0244, 0.2148, 0.7868], ["Al", 0.5809, 0.4899, 0.8134], ["O", 0.4363, 0.7498, 0.3225], ["O", 0.0015, 0.5334, 0.4086], ["O", 0.1654, 0.7587, 0.7691], ["Al", 0.4779, 0.7088, 0.6593], ["Al", 0.1819, 0.5722, 0.998], ["Al", 0.545, 0.5005, 0.5354], ["Al", 0.7133, 0.7099, 0.523], ["Al", 0.0002, 0.7084, 0.1615], ["Al", 0.3653, 0.838, 0.4215], ["O", 0.5269, 0.971, 0.9607], ["O", 0.7266, 0.438, 0.7736], ["Al", 0.8903, 0.2965, 0.2422], ["Al", 0.4615, 0.6564, 0.9307], ["Al", 0.0202, 0.1223, 0.4285], ["O", 0.4294, 0.7473, 0.7988], ["O", 0.5177, 0.6991, 0.0573], ["O", 0.9655, 0.8115, 0.658], ["O", 0.3589, 0.1012, 0.545], ["O", 0.8092, 0.6113, 0.5984], ["O", 0.0162, 0.913, 0.8994], ["O", 0.4165, 0.4659, 0.4828], ["O", 0.7998, 0.2011, 0.1678], ["O", 0.7399, 0.9926, 0.5922], ["O", 0.7851, 0.2164, 0.7092], ["O", 0.5594, 0.3225, 0.8307], ["O", 0.1014, 0.7406, 0.2579], ["O", 0.9491, 0.987, 0.4236], ["La", 0.5133, 0.8976, 0.1753], ["Al", 0.7802, 0.4599, 0.6319], ["O", 0.2599, 0.4729, 0.0893], ["Al", 0.0495, 0.0766, 0.8571], ["Al", 0.4161, 0.2793, 0.8044], ["Al", 0.3063, 0.4485, 0.5897], ["O", 0.8754, 0.6475, 0.2309], ["O", 0.4677, 0.3329, 0.1168], ["La", 0.1755, 0.3357, 0.2632], ["Al", 0.4291, 0.1843, 0.1663], ["O", 0.3093, 0.9212, 0.8961], ["O", 0.2942, 0.6728, 0.9582], ["O", 0.2817, 0.5713, 0.6657], ["O", 0.8051, 0.8085, 0.4501], ["O", 0.9221, 0.8379, 0.1273], ["O", 0.4051, 0.9758, 0.3553], ["O", 0.6167, 0.6317, 0.8619], ["O", 0.1243, 0.9477, 0.1216], ["O", 0.7157, 0.1256, 0.926], ["Al", 0.2303, 0.2079, 0.0041], ["Al", 0.2883, 0.7828, 0.8488], ["O", 0.6566, 0.7248, 0.2282], ["O", 0.5288, 0.5551, 0.674], ["Al", 0.7128, 0.2785, 0.8362], ["O", 0.1182, 0.5264, 0.8708], ["Al", 0.5858, 0.396, 0.1873], ["O", 0.6274, 0.771, 0.6332], ["Al", 0.7202, 0.1468, 0.5936], ["Al", 0.7335, 0.7199, 0.8831], ["Al", 0.9156, 0.6701, 0.6888], ["Al", 0.7788, 0.7842, 0.1456], ["O", 0.4039, 0.1292, 0.7818], ["O", 0.7072, 0.013, 0.3344], ["O", 0.3196, 0.8762, 0.1343], ["O", 0.3359, 0.1117, 0.0741], ["O", 0.6748, 0.4148, 0.5336], ["Al", 0.8268, 0.1761, 0.0154], ["La", 0.0267, 0.7921, 0.4457], ["O", 0.1686, 0.3979, 0.5414], ["Al", 0.6755, 0.9774, 0.95], ["Al", 0.9321, 0.2485, 0.6753], ["O", 0.5578, 0.1087, 0.1725]]}, "run_times": ["r²SCAN and HSE06 on the channel's crystal in our DFT code (8 atoms): 55 s on 16 vCPUs (Intel Xeon).", "melt and quench of the insulator on the channel with PET-MAD, 10 runs (254 atoms): 532 to 3,785 s each on 16 vCPUs (AMD EPYC, Intel Xeon).", "r²SCAN relaxation of the stack in our DFT code, 10 runs (254 atoms): 186 to 644 s each on 16 vCPUs (AMD EPYC, Intel Xeon).", "melt, quench and vibrations of the glass with PET-MAD, on its energy's gradient, 6 runs (120 atoms): 4,517 to 4,738 s each on 4 vCPUs (AMD EPYC).", "r²SCAN relaxation of the glass in our DFT code, 6 runs (120 atoms): 116 to 325 s each on 16 vCPUs (AMD EPYC, Intel Xeon).", "levels of the glass in our DFT code, once with HSE06 and twice with dielectric-dependent PBE0, 6 runs (120 atoms): 191 to 395 s each on 16 vCPUs (AMD EPYC, Intel Xeon)."]}